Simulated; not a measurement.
{"fragment": "NH2", "formula": "H2N", "covered_by": "CO*, 8 in the cell, or 7.8 a nm²", "face": "Ir(111)", "about": "Part of a network of reactions for the thermal atomic layer deposition of Ir on itself. The slab was cut from the crystal at rev-vdW-DF2's lattice (a = 3.859 Å), and is 11.1 Å thick, with its lowest 67% of atoms held. In rev-vdW-DF2's tests of this slab with Cl, CO and an adatom, a finer k-mesh than the energies' moved an energy of adsorption by up to 0.02 eV (1.0%), a wider cell (where the site was the same) by 0.05 eV (2.3%), and more held layers by 0.06 eV (2.9%), where the percentages are of those energies' mean size.", "method": "Plane-wave PAW DFT in our DFT code. rev-vdW-DF2 made the structures and vibrations, from starts that learned potentials proposed, and r²SCAN+rVV10, optB88-vdW and RPBE are single points on those structures. optB88-vdW is close kin to rev-vdW-DF2, so their agreement shows little. RPBE has no dispersion, so it binds large fragments too weakly, to the slab and to each other. A star marks what is adsorbed. Energies are electronic, with no zero-point energy unless they say so. PET-MAD ran with D3 dispersion. The slab is Ir96, with its lowest 64 atoms held, in a cell of 1.03 nm² by 27.5 Å, with a dipole correction. Its k-mesh is 2×2 shifted for structures and 3×3 shifted for energies, which are extrapolated from a Gaussian smearing of 0.2 eV. Each energy had a search for lower electronic states. rev-vdW-DF2's also tested for a magnet, and the other methods have spin only where it found one. In a bond or a structure the slab's atoms are marked (s) and the layer's (l), and z is from the slab's highest atom under the layer alone. Atoms count as bonded within 1.22 times the sum of their covalent radii plus 0.1 Å, and hollows of different stacking aren't told apart. Wavenumbers are with the slab held still, so by the reduced mass the stretch of a bond to one of its atoms is too low, by up to about half where that atom is much the lighter. The layer is held still too, so the stretch of a heavy atom's bond to one of its light atoms can be several times too low. The layer's copies are spectators, and whatever the equation names is added to them. Every structure has that same count, which stay whole on the slab but are arranged anew, and its energy is taken against the layer alone, as its own search arranged it, which needn't be the lowest way. What is added can squeeze the spectators into the rest of a small cell, which can cost more than on a wide face at this coverage. Only a metal atom that is added, bare or in a complex, may bond to spectators, and not if one of its ligands is their like. Any other bond to one counts as another species, and so as another step. Whether such a layer would form, or last at a process's temperature, isn't tested here.", "the_layer_alone_in_rev-vdW-DF2": {"copies_by_their_bonds": {"C to 1 Ir": 8}}, "known_errors": ["Against 9 binding energies of H, O and small molecules on Ru, Rh and Ir, derived from measurements, the mean absolute error was 0.33 eV (29% of the mean size) in rev-vdW-DF2, 0.49 (43%) in r²SCAN+rVV10, 0.33 (29%) in optB88-vdW and 0.29 (25%) in RPBE. In rev-vdW-DF2, all of them were too strong. RPBE's error is mostly that of NH₃ and two alkanes, which it binds too weakly or not at all. In rev-vdW-DF2, 7 differences between them of over 0.2 eV (0.61 on average) were 25% off, and 100% had the right sign. So rev-vdW-DF2 missed our pass mark (0.2 eV and 25%, with differences under 50% off and 85% right in sign). Trends between faces are barely tested. No measured case had a halogen, a precursor or a large ligand, or was on Mo or a compound.", "That check is of clean faces. Among spectators only two values were checked, water's binding among O on Ru and CO's barrier to burning among O on Rh (with 0.44 of a layer, against the measured 0.5), and the mean absolute error was 0.18 eV (20% of the mean size) in rev-vdW-DF2, 0.33 (37%) in r²SCAN+rVV10, 0.18 (21%) in optB88-vdW and 0.27 (30%) in RPBE. These are too few for a pass.", "A lower arrangement may exist. A fragment that is no step's reactant has seldom had such a start.", "Of 161 random states and tops on covered faces, a search twice as long from another seed found one lower by over 0.1 eV for 29 (18%), by 1.12 eV at most, and only a higher one for 25. It found one for 1 of the 2 that had none.", "In 14 random cases with no spin in the narrower cells, VASP's r²SCAN+rVV10 gave the saddles' heights over their two ends within 0.008 eV of this program's on average (1.0% of their mean size), and 0.04 eV at worst."], "search": "The learned potential PET-MAD relaxed 72 starts, and then 32 changes to the lowest. Some were set aside, as it bonded to a spectator (2 starts). Another learned potential relaxed the lowest again. DFT relaxed 3 of the proposed structures.", "reaction": "NH3(g) → NH2* + 0.5 H2(g)", "its_energy_eV": {"covered": {"rev-vdW-DF2": -0.15, "r²SCAN+rVV10": -0.27, "optB88-vdW": -0.13, "RPBE": 0.65, "range": "0.92 eV, 307% of their mean size (0.14 eV without RPBE)", "signs": "differ, but only by RPBE's"}, "clean": {"rev-vdW-DF2": -0.5, "r²SCAN+rVV10": -0.61, "optB88-vdW": -0.47, "RPBE": 0.08}}, "rise_from_the_clean_face_eV": {"rev-vdW-DF2": 0.35, "r²SCAN+rVV10": 0.34, "optB88-vdW": 0.34, "RPBE": 0.57, "range": "0.23 eV, 57% of their mean size (0.01 eV without RPBE)", "signs": "agree"}, "in_rev-vdW-DF2": {"bonded": "N to 2 Ir", "bonded_on_the_clean_face": "N to 2 Ir", "bonds_to_the_slab_Å": {"N1–Ir(s)": [2.11, 2.12]}, "own_bonds_Å": {"N1–H2": 1.03, "N1–H3": 1.03}, "bader_charge_e": -0.19, "bader_charges_e": {"N1": -0.97, "H2": 0.39, "H3": 0.38}, "work_function_eV": {"the_layer_alone": 6.23, "with_it": 5.96}, "wavenumbers_cm-1": "231 319 486 698 756 814 1497 3313 3407", "to_the_nearest_spectators_Å": ["H2–C(l) 2.85", "H3–C(l) 3.13", "N1–C(l) 3.38"], "structure_Å": "N1 0.00 0.00 1.47; H2 -0.01 0.83 2.08; H3 -0.01 -0.84 2.06; Ir(s) 1.32 0.03 -0.18; Ir(s) -1.31 0.05 -0.18; C(l) -2.33 2.46 1.81; C(l) 2.54 -2.65 1.81; C(l) 2.51 2.23 1.79"}, "run_times": ["a search for a fragment's layers with the learned potential PET-MAD (136 atoms): 3,047 s on 16 vCPUs (AMD EPYC).", "anneals by molecular dynamics, and relaxations with a learned potential, and not DFT (112 atoms): 83 s on one shared H100.", "relaxations with a learned potential, and not DFT, 2 runs (112 to 115 atoms): 1 to 2 s each on one shared H100.", "rev-vdW-DF2 relaxation of a slab in our DFT code, 8 runs (112 to 115 atoms): 74 to 231 s each on 16 vCPUs (AMD EPYC, Intel Xeon).", "rev-vdW-DF2 single point on a slab in our DFT code, with a search for lower electronic states, 3 runs (112 to 115 atoms): 47 to 578 s each on 16 vCPUs (AMD EPYC).", "a search for a fragment's poses with the learned potential PET-MAD (99 atoms): 102 s on 16 vCPUs (AMD EPYC).", "a search for a fragment's poses among spectators with the learned potential PET-MAD (115 atoms): 291 s on 16 vCPUs (Intel Xeon).", "r²SCAN+rVV10 single point on a slab in our DFT code, with a search for lower electronic states, 2 runs (112 to 115 atoms): 352 to 358 s each on 16 vCPUs (AMD EPYC, Intel Xeon).", "optB88-vdW single point on a slab in our DFT code, with a search for lower electronic states, 2 runs (112 to 115 atoms): 72 to 142 s each on 16 vCPUs (AMD EPYC, Intel Xeon).", "RPBE single point on a slab in our DFT code, with a search for lower electronic states, 2 runs (112 to 115 atoms): 49 to 66 s each on 16 vCPUs (AMD EPYC).", "rev-vdW-DF2 force constants of an adsorbate by finite differences in our DFT code (115 atoms): 1,410 s on 16 vCPUs (Intel Xeon)."]}